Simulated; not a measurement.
{"formula": "HfCo2", "space_group": "Fd-3m", "property": "relaxed structure and ground state", "method": {"name": "r²SCAN+D4", "program": "dft", "in_general": "The crystal is relaxed with density functional theory in a plane-wave PAW code, using r²SCAN+D4, with spin. That is r²SCAN, a meta-GGA functional, with the D4 correction for dispersion forces. DFT starts from a learned potential's guess (PET-MAD or PET-OMat) where that lies near the starting structure, and from the starting structure too where the guess goes far. A few collinear magnetic orders are tried wherever a moment survives, and the relaxation keeps the starting symmetry unless such an order lowers it. All this is at 0 K, for perfectly ordered crystals, without zero-point energy, spin–orbit coupling or a Hubbard U. D4 adds an attraction between pairs of atoms, whose strength goes by their elements, their numbers of neighbours and their estimated charges, and a term for triples. For many elements the pairs' strength can change abruptly with the number of neighbours, which put steps of up to 40 meV per atom in the energies of their measured crystals as we scaled the cells. Such steps turned up with Be, Na, Mg, K, Ca, Cr, Mn, Fe, Co, Ni, Rb, Sr, Tc, Ru, Pd, In, Sn, Cs, Ba, Eu, Re, Os, Tl and Pb, though seldom with some of them. Smaller ones, of up to about 7 meV per atom, also turned up with some of the other elements, most often Mo and W.", "caveats": ["In our tests, without D4, r²SCAN made most magnetic metals' net moments too large, a few by over half. A weak moment can be several times too large, and even a large one may not be real.", "r²SCAN puts the magnetic metals Cr, Fe and Co too low in energy beside many of their compounds, so one that has been made can seem unstable, most of all where that element is among its competing phases. In our tests, the formation energies of CoSb, Co₂P, Zr₂Co, HfCo₂, FeGe, FeSi and Cr₃Si lay about 0.1 to 0.2 eV per atom above measured ones, but those of Pt's alloys with Cr or Fe (CrPt₃, FePt, FePt₃ and Fe₃Pt) lay about as far below."]}, "notes": ["r²SCAN puts the magnetic metals Cr, Fe and Co too low in energy beside many of their compounds, so one that has been made can seem unstable, most of all where that element is among its competing phases. In our tests, the formation energies of CoSb, Co₂P, Zr₂Co, HfCo₂, FeGe, FeSi and Cr₃Si lay about 0.1 to 0.2 eV per atom above measured ones, but those of Pt's alloys with Cr or Fe (CrPt₃, FePt, FePt₃ and Fe₃Pt) lay about as far below.", "In our tests, without D4, r²SCAN made most magnetic metals' net moments too large, a few by over half. A weak moment can be several times too large, and even a large one may not be real.", "The dispersion term of r²SCAN+D4 can change abruptly with an atom's number of neighbours. As we scaled measured crystals' cells, this put steps of up to 9 meV per atom in the energies of some with Co. We didn't check this crystal or its elements' references for such a step. One could make its cell and energy wrong."], "structure": {"origin_choice": 2, "cell": {"a": 6.877}, "sites": [["Hf", "8a", 0.125, 0.125, 0.125], ["Co", "16d", 0.5, 0.5, 0.5]], "relaxed_in": "r²SCAN+D4", "starting_structure": "a measured one from the Crystallography Open Database", "before_relaxation": {"space_group": "Fd-3m", "origin_choice": 2, "cell": {"a": 6.898}, "sites": [["Hf", "8a", 0.125, 0.125, 0.125], ["Co", "16d", 0.5, 0.5, 0.5]]}}, "values": {"volume_Å3_per_atom": 13.55, "density_g_per_cm3": 12.11, "formation_energy_eV_per_atom": -0.266, "band_gap_eV": 0.0, "magnetic_order": "ferromagnetic", "net_spin_moment_μB_per_formula_unit": 2.03, "largest_atomic_spin_moment_μB": 1.33}, "measured": ["Measured at an unlisted temperature: a = 6.898 Å (Buschow et al., Journal of the Less-Common Metals 59, 61, 1978; COD 1524140). The relaxed volume is 0.9% smaller."], "notes_on_the_results": {"notes": ["Relaxed HfCo₂: space group Fd-3m, 6 atoms in the primitive cell, 13.55 Å³ per atom, 12.11 g/cm³", "Neighbours: Hf has 12 Co at 2.85 Å and 4 Hf at 2.98 Å. Co has 6 Co at 2.43 Å and 6 Hf at 2.85 Å [icosahedron].", "Formation energy: −0.266 eV per atom, from hcp Hf (space group P6_3/mmc) and ferromagnetic fcc Co (space group Fm-3m; r²SCAN+D4 puts this form 26 meV per atom lower than hcp Co).", "Magnetism: ferromagnetic, with a net moment of 2.03 μB per formula unit (μ₀M = 0.582 T). The moments within atomic spheres, whose radii are about 0.4 of each atom's shortest bond and so grow with it, are Hf −0.27, Co 1.33 μB. The opposed moments on Hf are too small to count in the order's name, and over 0.5 μB they would make it ferrimagnetic.", "This is the lowest state found from six collinear starts. On the structure relaxed from parallel spins, rougher runs with fewer k-points give the states these energies in meV per Co, by the share of Co–Co pairs that are opposed: parallel, 0; 1/4 at 2.43 Å and half at 4.21 Å, +75; 1/3 at 2.43 Å and 2/3 at 4.21 Å, +108; 2/3 at 2.43 Å and 2/3 at 4.21 Å (1.0 μB on Co), +129. With each relaxed and with the full k-points, the best other state lies 69 meV per Co higher. The list leaves out further states, from +129 up.", "Band gap (r²SCAN+D4): none, so it is a metal. The density of states at the Fermi level, averaged over about 0.1 eV, is 0.43 per eV per atom. Its spin polarisation is 10%, in favour of the majority spin."]}, "run_times": {"this_calculation": ["r²SCAN+D4 single point, 11 runs: from 4 s (6 atoms, 7×7×7 k-mesh, light settings) to 31 s (12 atoms, 256 k-points, spin-polarised, light settings) on 4 vCPUs (AMD EPYC), summing to 2.7 min.", "r²SCAN+D4 single point (12 atoms, 578 k-points, spin-polarised): 37 s on 16 vCPUs (Intel Xeon).", "r²SCAN+D4 relaxation (6 atoms, 8×8×8 k-mesh, spin-polarised, 5 steps): 12 s on 4 vCPUs (AMD EPYC).", "r²SCAN+D4 relaxation, 2 runs (spin-polarised): 14 s (6 atoms, 8×8×8 k-mesh, 8 steps) and 26 s (12 atoms, 256 k-points, 9 steps) on 16 vCPUs (AMD EPYC).", "r²SCAN+D4 single point with band energies (6 atoms, 10×10×10 k-mesh, bands at 108 k-points, spin-polarised): 16 s on 4 vCPUs (AMD EPYC).", "Together these used 33 vCPU-minutes."]}}